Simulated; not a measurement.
{"formula": "Co(OH)2", "space_group": "C2/m", "property": "lattice thermal conductivity", "of": {"temperature_K": 300}, "method": {"name": "harmonic phonons by finite displacements in r²SCAN+U+rVV10", "program": "Our DFT code for the forces and phonopy 4.13 for the interpolation, with our own scripts for the force constants and sums", "known_error": "In our tests of r²SCAN, 11 of 136 crystals with a measured structure had an imaginary mode, and in 7 crystals whose lowest mode was at 20i to 73i cm⁻¹, VASP's lay within 9 cm⁻¹ of it."}, "notes": ["Wavevectors q are in the reciprocal axes of the conventional cell.", "The remaining notes are on the crystal's structure and ground state.", "In our tests on oxides, the gap in r²SCAN with a U missed measured ones by 0.5 eV on average, and was about as often too wide as too narrow.", "r²SCAN+U+rVV10 can choose the wrong magnetic order, or give one to a crystal that really has none.", "With a U, an order of the d orbitals can distort a crystal far more than it really does."], "caution": "Some of these results are doubtful; see the notes after them.", "values": {"conductivity_W_per_m_K": null}, "structure": {"cell": {"a": 5.503, "b": 3.165, "c": 4.53, "beta": 91.09}, "sites": [["Co", "2a", 0, 0, 0], ["O", "4i", 0.3349, 0, 0.7691], ["H", "4i", 0.3355, 0, 0.5563]], "relaxed_in": "r²SCAN+U+rVV10 (U = 2.3 eV on Co)", "starting_structure": "a calculated one from the Materials Project"}, "ground_state": {"method": "r²SCAN+U+rVV10", "program": "our DFT code", "energy_above_hull_meV_per_atom": 0, "magnetic_order": "antiferromagnetic"}, "notes_on_the_results": {"notes": ["No conductivity was calculated, since the Boltzmann equation needs every phonon to be real.", "There are imaginary modes at 1 of the 12 wavevectors that were calculated. The lowest calculated mode is 72i cm⁻¹ at q = (1, 1/3, 0). It has 49% of its kinetic energy on Co, 38% on H and 13% on O. H moves furthest. So the crystal would distort at 0 K, unless zero-point motion prevents it. Heat can make such a structure stable, which harmonic phonons can't show.", "Its d or f orbitals are ordered, and how its modes split depends on which of their states the search found.", "The remaining notes are on the crystal's structure and ground state.", "The crystal's relaxation began in space group P-3m1 with 5 atoms in the primitive cell, and didn't keep that symmetry."]}, "run_times": {"this_property": ["Our DFT code, r²SCAN+U+rVV10 single point (10 atoms, 192 k-points, spin-polarised): 12 s on 4 vCPUs (AMD EPYC).", "Our DFT code, r²SCAN+U+rVV10 single point, 84 runs (spin-polarised): from 5 s (10 atoms, 192 k-points) to 87 s (60 atoms, 32 k-points) on 16 vCPUs (AMD EPYC), summing to 39 min.", "Our DFT code, PBEsol+U single point, 4 runs (10 atoms, spin-polarised): from 6 s to 7 s (both of those: 120 k-points) on 4 vCPUs (AMD EPYC), summing to 25 s.", "Our DFT code, PBEsol+U search for the lowest filling of the orbitals, 2 runs (10 atoms, 30 k-points, spin-polarised, light settings): 4 to 9 s each on 4 vCPUs (AMD EPYC).", "Our DFT code, PBEsol+U relaxation (10 atoms, 120 k-points, spin-polarised, 10 steps): 18 s on 4 vCPUs (AMD EPYC).", "Our DFT code, PBEsol+U relaxation (10 atoms, 576 k-points, spin-polarised, 2 steps): 10 s on 16 vCPUs (AMD EPYC).", "Our DFT code, PBEsol+U single point with band energies (10 atoms, 576 k-points, bands at 215 k-points, spin-polarised): 10 s on 16 vCPUs (AMD EPYC).", "Our DFT code, PBEsol+U single point with band energies (10 atoms, 576 k-points, bands at 11 k-points, spin-polarised): 12 s on 4 vCPUs (AMD EPYC).", "Our DFT code, PBEsol+U DFPT permittivity and Born charges with their ground state (10 atoms, 192 k-points, further k-points of its own for the field's response, spin-polarised): 37 s on 16 vCPUs (AMD EPYC).", "phonopy, phonon spectrum and thermal properties from given force constants (5 atoms): 3 s on 4 vCPUs (Intel Xeon).", "phonopy, phonon density of states from given force constants (5 atoms): 2 s on 4 vCPUs (Intel Xeon).", "Together these used 11 vCPU-hours."]}}